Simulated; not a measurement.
{"formula": "ErScS3", "space_group": "Pnma", "property": "large polarons", "method": {"name": "r²SCAN, by Fröhlich's model and Feynman's solution of it, from the band masses, the Born charges and the vibrations at Γ", "program": "our DFT code", "known_error": "In our tests on six simple semiconductors and halides, the electrons' coupling lay within 20% of the value that follows from measurements in five (listed by Devreese, arXiv:cond-mat/0004497) and was half of it in CuCl (whose measured phonon we took from memory), and holes, edges of d or f bands and compounds of Pb, Bi or Po weren't tested; none of those tests used our PAW files with 4f in the core."}, "notes": ["With 4f held in the core, the band edges are those of the other electrons, and the real crystal may have a 4f level between them.", "Masses are in electron masses, at the polar phonons' energy from each band edge, and α is the Fröhlich coupling. The model leaves out short-range forces, which can trap a carrier whatever its α.", "Here k is in the reciprocal vectors of the cell that is given.", "The remaining notes are on the crystal's structure and ground state.", "Er is calculated as trivalent, with its 4f electrons held in the core, so their moment and levels are left out. Its PAW file is pslibrary's, regenerated with an added f projector that was set by agreement with VASP.", "The gap in r²SCAN is usually too narrow, but the 4f levels that are left out, above all Pr's and Tb's, can really lie inside a wide gap, and make the real one narrower still."], "values": {"electron_frohlich_coupling": 1.75, "electron_polaron_binding_meV": 72, "electron_polaron_mass_m_e": 1.6, "hole_frohlich_coupling": 1.37, "hole_polaron_binding_meV": 57, "hole_polaron_mass_m_e": 0.78, "mean_longitudinal_polar_phonon_meV": 40}, "structure": {"cell": {"a": 6.953, "b": 9.512, "c": 6.338}, "sites": [["Er", "4c", 0.101, 0.25, 0.458], ["Sc", "4a", 0, 0, 0], ["S", "4c", 0.4492, 0.25, 0.6483], ["S", "8d", 0.184, 0.5733, 0.676]], "relaxed_in": "r²SCAN", "starting_structure": "a calculated one from the Materials Project"}, "ground_state": {"method": "r²SCAN", "program": "our DFT code", "energy_above_hull_meV_per_atom": 16, "magnetic_order_without_4f_moments": "none"}, "notes_on_the_results": {"notes": ["ε∞ is 7.24 and ε₀ is 20.1, and 1/ε∞ − 1/ε₀, as a mean over directions, is 0.0883. The longitudinal polar modes that screen most lie between 24 and 50 meV.", "Electrons, at the zone-boundary point k = (0.5, 0, 0.5): the conductivity mass is 1.1, and α uses ⟨√m⟩² = 1.1, over 2 bands. Summed over the polar modes, α is 1.75, and with a mean phonon of 40 meV the length √(ħ/2mω) is 9.1 Å. The polaron is bound by 72.3 meV, and its mass is 1.6. With the band's anisotropy, the coupling is taken to add to the polaron's mass as α = 1.93 would in a round band. The bands' mixing, which is left out, would make the polaron heavier. By direction and band, the masses run from about 0.67 to 3.8 or more, so one mass stands for them only roughly.", "Holes, at Γ: the conductivity mass is 0.55, and α uses ⟨√m⟩² = 0.71. Summed over the polar modes, α is 1.37, and with a mean phonon of 41 meV the length √(ħ/2mω) is 11.5 Å. The polaron is bound by 56.7 meV, and its mass is 0.78. With the band's anisotropy, the coupling is taken to add to the polaron's mass as α = 1.90 would in a round band. By direction and band, the masses run from about 0.23 to 1.9 or more, so one mass stands for them only roughly.", "The remaining notes are on the crystal's structure and ground state.", "The crystal's relaxation began in space group Pna2_1 with 20 atoms in the primitive cell, and ended within 0.03 Å of the higher symmetry of space group Pnma."]}, "run_times": {"this_property": ["Our DFT code, r²SCAN DFPT Γ-point phonons, permittivity and Born charges with their ground state (20 atoms, 36 k-points, 384-point k-mesh for the field's response in a reduced basis): 12 min on 16 vCPUs (Intel Xeon).", "Our DFT code, r²SCAN single point with band energies, 2 runs (20 atoms, 24 k-points, bands at 56 k-points): 22 to 29 s each on 16 vCPUs (Intel Xeon).", "Together these used 3.4 vCPU-hours."]}}